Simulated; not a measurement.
{"formula": "RuIr2Ga4", "space_group": "I4/mmm", "property": "optical response and colour of a metal", "method": {"name": "r²SCAN", "program": "dft", "known_error": "In our tests on 21 metals, its reflectance near 633 nm missed the measured one by 4 percentage points in the median, but by 19 to 28 in copper, TiN and AuAl₂, and in an earlier test by 38 in VN."}, "notes": ["The spectrum is that of independent particles, without local fields or spin–orbit coupling. The free electrons' damping isn't calculated, but taken as 0.1 eV. The transitions between bands are smeared by 0.1 eV, and their lifetimes, which would smooth peaks and dips, are left out.", "A reflectance is a flat surface's at normal incidence, and the colour is that of its mirror reflection in daylight. They and ε are means over polarisations. The film is free-standing and has that mean ε, and the sunlight is AM1.5G. The sphere is far smaller than the wavelength, and a value for a range is a mean over photon energy.", "The lowest plasmon is taken as the first energy at which ε₁ rises through zero with an ε₂ under 2, or under 5 if that zero is sharp. The strongest peak of energy loss can lie far higher. Over 8 eV ε₁ often grazes zero, so the plasmon can be many eV wide, and another zero could have counted. Its energy hasn't been tested against measurement."], "values": {"unscreened_plasma_energy_of_free_electrons_eV": 4.15, "least_unscreened_plasma_energy_over_polarisations_eV": 3.95, "polarisation_of_plasmon_and_onset": "along c", "lowest_plasmon_eV": 20.46, "interband_onset_eV": null, "reflectance_percent": {"450 nm": 57, "550 nm": 62, "633 nm": 57, "650 nm": 56}, "permittivity_at_633_nm": {"ε1": 6.2, "ε2": 29}, "interband_ε2": {"0.5 eV": 59, "0.75 eV": 45, "1 eV": 42, "1.25 eV": 25, "1.5 eV": 14, "2 eV": 29, "3 eV": 12, "5 eV": 5.9}, "colour_CIELAB": {"L*": 82, "a*": -3, "b*": 3, "C*": 5}, "sunlight_absorbed_by_an_opaque_piece_percent": 41, "daylight_through_a_10_nm_film_percent": 17, "width_of_hyperbolic_range_eV": 0.0, "absorption_of_a_small_sphere_in_water_um2_per_um3": {"400 to 700 nm": 15, "700 to 1350 nm": 5.8}, "mean_interband_ε2_from_800_to_2500_nm": 37}, "structure": {"cell": {"a": 5.978, "c": 5.916}, "sites": [["Ru", "2a", 0, 0, 0], ["Ir", "4c", 0, 0.5, 0], ["Ga", "8f", 0.25, 0.25, 0.25]], "relaxed_in": "r²SCAN", "starting_structure": "a calculated one from the Alexandria database"}, "ground_state": {"method": "r²SCAN", "program": "dft", "energy_above_hull_meV_per_atom": 83, "magnetic_order": "none"}, "notes_on_the_results": {"notes": ["The free electrons' plasma energy is 4.15 eV (4.0 across c and 4.5 along c). The plasmon is given for light polarised along c, where the crystal conducts best. That polarisation's ε₁ first rises through zero at 1.43 eV, but with an ε₂ of 17 that is too damped to count as a plasmon. The lowest zero that is sharp, or has little loss, is the plasmon at 20.46 eV.", "Up to 8 eV, the mean ε₂ of the transitions between bands has local peaks of 63 at 0.6 eV, 29 at 2.0 eV and 13 at 7.0 eV. For light polarised along c, the ε₂ of the transitions between bands is already over 1 at 0.3 eV, the lowest energy that is looked at, so no onset is given. A clear window, in which it stays under 1 just above the plasmon, is looked for only where the plasmon lies under 5 eV.", "At 633 nm, by axis, ε is 9.5 + 27i across c and −0.17 + 32i along c. Depending on the polarisation, it reflects 55% across c and 61% along c, a contrast of 6 points.", "Between 0.5 and 5 eV, a small sphere of it in water absorbs with its most prominent peak at 3.52 eV, where its cross-section for each volume is 53 μm² per μm³ and ε is −1.5 + 5.1i for the polarisation that absorbs most. The sphere's plasmon needs ε₁ near −3.5 and a small ε₂.", "From 0.50 eV to 0.98 eV, ε₁ is negative for one polarisation and positive for another, and that is the widest of several such stretches. But to count as hyperbolic it has to be larger in size than ε₂ in both, and no such range is 0.05 eV wide. Within that stretch it comes nearest at 0.84 eV, where ε is 10 + 49i across c and −32 + 37i along c."]}, "run_times": {"this_property": ["r²SCAN single point with independent-particle optics (7 atoms, 500 k-points, 101 bands, k·p interpolation between the k-points): 36 s on 4 vCPUs (AMD EPYC)."]}}